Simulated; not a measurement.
{"formula": "V2WAl", "space_group": "P4/mmm", "property": "relaxed structure and formation energy", "method": {"name": "r²SCAN", "program": "dft", "known_error": "On magnetic metals in our tests, it missed measured formation enthalpies by 0.08 eV per atom and volumes by 2% on average. Its competing phases and elements may have used any of our builds. Put on one zero, their energies agreed within 0.13 meV per atom in nine of ten, but about one magnetic run in fifty ended in another state."}, "notes": ["A learned potential took the relaxation's first steps, and DFT finished it. No distortion of lower symmetry was looked for, except any that an order of spins or orbitals brings, so the crystal may be unstable against one.", "In our tests the cohesive energies of 22 transition metals missed by 0.4 eV per atom on average, and a compound carries its elements' errors in proportion.", "The states at the Fermi level are averaged over about 0.1 eV.", "The formation energy is relative to bcc V, bcc W and fcc Al.", "r²SCAN can give a metal moments that are too large, or that the real one lacks, and can choose the wrong order."], "structure": {"cell": {"a": 4.234, "c": 3.212}, "sites": [["V", "2e", 0, 0.5, 0.5], ["W", "1a", 0, 0, 0], ["Al", "1c", 0.5, 0.5, 0]], "relaxed_in": "r²SCAN", "before_relaxation": {"source": "a calculated one from the Alexandria database", "space_group": "P4/mmm", "cell": {"a": 4.219, "c": 3.249}, "sites": [["V", "2e", 0, 0.5, 0.5], ["W", "1a", 0, 0, 0], ["Al", "1c", 0.5, 0.5, 0]]}}, "values": {"formation_energy_eV_per_atom": -0.189, "energy_above_hull_meV_per_atom": 51, "cohesive_energy_eV_per_atom": 5.42, "band_gap_eV": 0.0, "states_at_fermi_level_per_eV_per_atom": 0.72, "unenhanced_sommerfeld_coefficient_mJ_per_K2_per_mol_of_atoms": 1.71, "density_g_per_cm3": 9.02, "volume_Å3_per_atom": 14.39, "magnetic_order": "antiferromagnetic", "kind_of_order_is_decided_in_this_method": true, "net_moment_μB_per_formula_unit": 0.0, "formation_energy_with_spin_orbit_eV_per_atom": -0.181, "band_gap_with_spin_orbit_eV": 0.0, "states_at_fermi_level_with_spin_orbit_per_eV_per_atom": 0.7, "dimensions_of_bonding": 3, "is_polar": false, "nearest_neighbours_Å": {"V–Al": 2.66, "V–W": 2.66}, "neighbours": {"V": "4 W at 2.66 Å, 4 Al at 2.66 Å and 6 V (4 at 2.99 and 2 at 3.21 Å)", "W": "8 V at 2.66 Å, 4 Al at 2.99 Å and 2 W at 3.21 Å", "Al": "8 V at 2.66 Å and 4 W at 2.99 Å"}, "shortest_distances_of_other_pairs_Å": {"Al–Al": 3.21}, "lowest_mixture_of_other_formulas": [{"formula": "VAl", "space_group": "P2_1/m", "share_of_atoms": 0.333, "formation_energy_eV_per_atom": -0.351, "structure_is_from": "OQMD"}, {"formula": "V3Al", "space_group": "Fm-3m", "share_of_atoms": 0.333, "formation_energy_eV_per_atom": -0.278, "structure_is_from": "our own calculations"}, {"formula": "VW3", "space_group": "Fm-3m", "share_of_atoms": 0.333, "formation_energy_eV_per_atom": -0.092, "structure_is_from": "the Materials Project"}], "energy_above_that_mixture_meV_per_atom": 51}, "notes_on_the_results": {"notes": ["The values with spin–orbit coupling rest on a further run, with no atom moved and the spins started along c. All the others leave it out. The coupling's change in the states at the Fermi level is only rough, above all near a band's edge, since its tetrahedra aren't corrected for the bands' curvature.", "The hull is built from a list of measured and predicted phases of these elements, in the same method. Most of those were relaxed by a learned potential and then loosely by DFT, which in a few left the potential's cell as it was. Where a further search of such a phase's structure and magnetic order ended lower and lowers the hull, that result counts.", "Another structure of this formula, one built by analogy with a form of Mn₂WAl, in space group Fm-3m, lies 31 meV per atom above the crystal."]}, "run_times": {"relaxation_and_ground_state": ["The learned potential PET-OMat, first guess at the structure, which DFT may not use (4 atoms): 6 s on 4 vCPUs (AMD EPYC).", "r²SCAN single point, 13 runs: from 5 s (4 atoms, 588 k-points, light settings) to 27 s (8 atoms, 288 k-points, spin-polarised, light settings) on 4 vCPUs (Intel Xeon), summing to 3.0 min.", "r²SCAN single point (8 atoms, 1,792 k-points, spin-polarised): 20 s on 16 vCPUs (Intel Xeon).", "r²SCAN relaxation, 2 runs (4 atoms, 686 k-points, spin-polarised, 5 steps): 23 to 24 s each on 4 vCPUs (Intel Xeon).", "r²SCAN relaxation, 4 runs (spin-polarised): from 15 s (4 atoms, 3,584 k-points, 4 steps) to 33 s (4 atoms, 3,630 k-points, 5 steps) on 16 vCPUs (Intel Xeon), summing to 86 s.", "r²SCAN single point with band energies (8 atoms, 1,792 k-points, bands at 186 k-points, spin-polarised): 23 s on 16 vCPUs (Intel Xeon).", "r²SCAN single point with density of states (8 atoms, 245 k-points, 1,960-point k-mesh for the density of states, spin-polarised): 6 s on 16 vCPUs (AMD EPYC).", "r²SCAN+SOC single point with density of states (8 atoms, 245 k-points, 1,960-point k-mesh for the density of states): 50 s on 16 vCPUs (Intel Xeon).", "Together these used 65 vCPU-minutes."]}}